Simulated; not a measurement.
{"formula": "C8H20I4N2Pb", "space_group": "P2_1/c", "property": "band gap under pressure", "method": {"name": "r²SCAN+rVV10, from cells of slightly less and more volume with the shape and atoms relaxed, at 0 K", "program": "dft", "known_error": "In our tests of r²SCAN on nine mostly stiff crystals without moments, the gap's dE/d ln V was on average 1.0 eV from the measured one and its dE/dP 7 meV per GPa, though a soft crystal's error per GPa can be many times that."}, "notes": ["Its molecules, chains or layers are only weakly bound to one another, so the modulus, and any slope per GPa, is rough.", "The slopes leave out spin–orbit coupling, which can change them.", "The remaining notes are on the crystal's structure and ground state.", "Without spin–orbit coupling, the gap in r²SCAN+rVV10 of a halide of Tl or Pb is typically about 10% too narrow.", "With spin–orbit coupling a gap in r²SCAN+rVV10 is usually too narrow, so it needn't be nearer the real one than the gap without."], "caution": "Some of these results are doubtful; see the notes after them.", "values": {"gap_slope_with_pressure_meV_per_GPa": -52.6, "gap_slope_with_log_volume_eV": 0.58, "least_direct_gap_slope_with_log_volume_eV": 0.57, "hydrostatic_bulk_modulus_GPa": 11.0}, "structure": {"cell": {"a": 13.156, "b": 8.268, "c": 9.03, "beta": 107.05}, "sites": [["N", "4e", 0.2049, 0.0106, 0.6777], ["H", "4e", 0.1361, 0.5293, 0.099], ["H", "4e", 0.1944, 0.0136, 0.7866], ["H", "4e", 0.2174, 0.1289, 0.6492], ["H", "4e", 0.2734, 0.719, 0.1903], ["H", "4e", 0.3169, 0.6607, 0.9454], ["H", "4e", 0.33, 0.0482, 0.493], ["H", "4e", 0.4088, 0.0817, 0.8106], ["H", "4e", 0.4312, 0.6121, 0.3991], ["H", "4e", 0.4804, 0.7193, 0.1681], ["H", "4e", 0.4818, 0.0173, 0.3556], ["Pb", "2a", 0, 0, 0], ["C", "4e", 0.2965, 0.5944, 0.1766], ["C", "4e", 0.3426, 0.5744, 0.0401], ["C", "4e", 0.4049, 0.5484, 0.2887], ["C", "4e", 0.4541, 0.5936, 0.1583], ["I", "4e", 0.0495, 0.6854, 0.8264], ["I", "4e", 0.2502, 0.0799, 0.0826]], "relaxed_in": "r²SCAN+rVV10", "starting_structure": "a measured one from the Crystallography Open Database"}, "ground_state": {"method": "r²SCAN+rVV10", "program": "dft", "energy_above_hull_meV_per_atom": 108, "band_gap_eV": 2.5, "band_gap_with_spin_orbit_eV": 1.75, "magnetic_order": "none"}, "notes_on_the_results": {"notes": ["With 2% less and more volume (steps of 0.02 in ln V), and the shape and atoms relaxed, the pressure changes by +0.23 and −0.21 GPa, which is a bulk modulus of 11.0 GPa. Each 1% of volume changes a by 0.52%, b by 0.40% and c by 0.09%, and the angles too.", "The r²SCAN+rVV10 gap changes by −12 meV when squeezed and by +11 meV when stretched, so dE/d ln V is 0.58 eV and dE/dP is −52.6 meV per GPa.", "The gap stays direct, so the least direct gap has nearly the same slope.", "Its elastic constants didn't settle whether the structure is mechanically stable, and these results are for it with its symmetry kept.", "A slope of under 1 eV in the volume is within the method's error, so even its sign is unsure.", "The remaining notes are on the crystal's structure and ground state.", "The ground state's band edges weren't searched for again with spin–orbit coupling, so its gap with that may be too wide."]}, "run_times": {"this_property": ["r²SCAN+rVV10 relaxation in a fixed cell, 9 runs (70 atoms, 48 k-points): from 59 s (1 step) to 3.5 min (8 steps) on 16 vCPUs (Intel Xeon), summing to 20 min.", "r²SCAN+rVV10 single point with band energies, 3 runs (70 atoms, 12 k-points, bands at 23 k-points): 28 to 30 s each on 16 vCPUs (Intel Xeon), summing to 87 s.", "Together these used 5.7 vCPU-hours."]}}